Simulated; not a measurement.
{"formula": "Ag3CrF8", "space_group": "C222", "property": "band gap", "method": {"name": "HSE06, without phonons or spin–orbit coupling", "program": "dft", "known_error": "In our tests on 44 magnetic insulators of 3d metals, HSE06 missed the measured gap, mostly an edge of absorption, by 0.7 eV on average, and was usually too wide."}, "notes": ["Those differ slightly, which adds to the error of any difference between the runs, and can by itself fail a check.", "Whether the gap is direct is judged in the zone of the magnetic cell, which is twice as large as the crystal's primitive cell and folds its bands.", "HSE06 can hold up moments and open a false gap in a compound that is really a metal, as many with one d electron or a mixed valence are.", "The remaining notes are on the crystal's structure and ground state.", "r²SCAN+U can choose the wrong magnetic order, or give one to a crystal that really has none."], "caution": "The crystal's structure or ground state is in some doubt; see the notes after the results.", "structure": {"cell": {"a": 5.58, "b": 10.526, "c": 6.645}, "sites": [["Ag", "2a", 0, 0, 0], ["Ag", "4k", 0.25, 0.25, 0.7492], ["Cr", "2d", 0, 0, 0.5], ["F", "4g", 0, 0.1993, 0], ["F", "4h", 0, 0.1822, 0.5], ["F", "8l", 0.229, 0.0086, 0.7058]], "relaxed_in": "r²SCAN+U (U = 1 eV on Cr)", "starting_structure": "a calculated one from the Alexandria database"}, "values": {"band_gap_eV": 0.74, "gap_type": "indirect", "least_direct_gap_eV": 0.93, "sizes_of_the_largest_moments_within_atomic_spheres_μB": {"Cr": 2.32, "Ag": 0.57, "F": 0.19}}, "ground_state": {"method": "r²SCAN+U", "program": "dft", "energy_above_hull_meV_per_atom": 52, "band_gap_eV": 0.0, "magnetic_order": "antiferromagnetic"}, "notes_on_the_results": {"notes": ["The structure was relaxed as a metal's, since r²SCAN+U leaves it no gap.", "The remaining notes are on the crystal's structure and ground state.", "In its magnetic order, a distortion strains the crystal by up to 1.2% and shifts atoms by up to 0.09 Å, which is averaged out in the structure that is given.", "The crystal comes out as a metal with its U, which suits insulators: a U favours moments, and an order of charges or orbitals that would open a gap can be missed."]}, "run_times": {"this_property": ["HSE06 single point with band energies, 2 runs (24 atoms, 40 k-points, spin-polarised): 1.8 min (bands at 7 k-points) and 2.0 min (bands at 5 k-points) on 32 vCPUs (AMD EPYC).", "PBEsol+U single point, 2 runs (24 atoms, 8 k-points, spin-polarised): 11 to 13 s each on 4 vCPUs (AMD EPYC).", "PBEsol+U search for the lowest filling of the orbitals (24 atoms, 8 k-points, spin-polarised, light settings): 91 s on 4 vCPUs (AMD EPYC).", "HSE06 single point with band energies (24 atoms, 40 k-points, bands at 7 k-points, spin-polarised): 8.6 min on 32 vCPUs (AMD EPYC).", "Together these used 6.7 vCPU-hours."]}}